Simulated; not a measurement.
{"formula": "SrCa10Mg2", "space_group": "Fmmm", "property": "relaxed structure and formation energy", "method": {"name": "r²SCAN", "program": "dft", "known_error": "On alloys and other crystals with few anions or none in our tests, it missed measured formation enthalpies by 0.05 eV per atom and volumes by 1.5% on average. Its competing phases and elements may have used any of our builds. Put on one zero, their energies agreed within 0.13 meV per atom in nine of ten, but about one magnetic run in fifty ended in another state."}, "notes": ["A learned potential took the relaxation's first steps, and DFT finished it. No distortion of lower symmetry was looked for, except any that an order of spins or orbitals brings, so the crystal may be unstable against one.", "The hull is built from a list of measured and predicted phases of these elements, in the same method. Most of those were relaxed by a learned potential and then loosely by DFT, which in a few left the potential's cell as it was.", "The states at the Fermi level are averaged over about 0.1 eV.", "A label such as Ca1 counts that element's sites, in the structure's order.", "The formation energy is relative to fcc Sr (ferromagnetic in r²SCAN, unlike the real metal; the moments lower that metal by about 8 meV per Sr atom), fcc Ca and hcp Mg.", "Our list of phases has no other structure of this formula, so none was compared."], "caution": "Some of these results are doubtful; see the notes after them.", "structure": {"cell": {"a": 7.002, "b": 17.487, "c": 17.745}, "sites": [["Sr", "4a", 0, 0, 0], ["Ca", "8e", 0.25, 0.25, 0], ["Ca", "16m", 0, 0.1026, 0.3877], ["Ca", "16m", 0, 0.168, 0.1817], ["Mg", "8d", 0.25, 0, 0.25]], "relaxed_in": "r²SCAN", "before_relaxation": {"source": "a calculated one from the Alexandria database", "space_group": "Fmmm", "cell": {"a": 7.009, "b": 17.261, "c": 17.62}, "sites": [["Sr", "4a", 0, 0, 0], ["Ca", "8e", 0.25, 0.25, 0], ["Ca", "16m", 0, 0.1033, 0.3868], ["Ca", "16m", 0, 0.1683, 0.1811], ["Mg", "8d", 0.25, 0, 0.25]]}}, "values": {"formation_energy_eV_per_atom": 0.044, "energy_above_hull_meV_per_atom": 75, "cohesive_energy_eV_per_atom": 1.96, "band_gap_eV": 0.0, "states_at_fermi_level_per_eV_per_atom": 1.12, "unenhanced_sommerfeld_coefficient_mJ_per_K2_per_mol_of_atoms": 2.63, "density_g_per_cm3": 1.64, "volume_Å3_per_atom": 41.79, "magnetic_order": "ferromagnetic", "kind_of_order_is_decided_in_this_method": false, "net_moment_μB_per_formula_unit": 0.69, "dimensions_of_bonding": 3, "is_polar": false, "nearest_neighbours_Å": {"Ca–Ca": 3.5, "Ca–Mg": 3.5, "Sr–Ca": 4.36}, "neighbours": {"Sr": "12 Ca (4 at 4.36 and 8 at 4.41 Å)", "Ca1": "10 Ca (2 at 3.50, 4 at 3.70 and 4 at 3.94 Å)", "Ca2": "2 Mg at 3.50 Å, 8 Ca at 3.59 to 4.20 Å and 2 Sr at 4.41 Å [distorted icosahedron]", "Ca3": "2 Mg at 3.63 Å, 9 Ca at 3.76 to 4.26 Å and 1 Sr at 4.36 Å", "Mg": "8 Ca (4 at 3.50 and 4 at 3.63 Å) and 2 Mg at 3.50 Å"}, "lowest_mixture_of_other_formulas": [{"formula": "Ca", "share_of_atoms": 0.654}, {"formula": "CaMg2", "space_group": "P6_3/mmc", "share_of_atoms": 0.231, "formation_energy_eV_per_atom": -0.131, "structure_is_from": "the Materials Project"}, {"formula": "Sr2Ca", "space_group": "P-3m1", "share_of_atoms": 0.115, "formation_energy_eV_per_atom": -0.01, "structure_is_from": "our own calculations"}], "energy_above_that_mixture_meV_per_atom": 75}, "notes_on_the_results": {"notes": ["The magnetic order is undecided, since no order with opposed spins was tried. DFT often gives a metal weak moments that the real one lacks, so this one's may not be real."]}, "run_times": {"relaxation_and_ground_state": ["The learned potential PET-MAD, first guess at the structure, which DFT may not use (13 atoms): 14 s on 4 vCPUs (Intel Xeon).", "r²SCAN single point, 5 runs (13 atoms): from 11 s (60 k-points, light settings) to 37 s (60 k-points, spin-polarised, light settings) on 4 vCPUs (AMD EPYC), summing to 2.4 min.", "r²SCAN relaxation, 2 runs (13 atoms, spin-polarised): 40 s (81 k-points, 5 steps) and 70 s (160 k-points, 3 steps) on 16 vCPUs.", "r²SCAN single point with band energies (13 atoms, 160 k-points, bands at 82 k-points, spin-polarised): 46 s on 16 vCPUs (AMD EPYC).", "Together these used 52 vCPU-minutes."]}}